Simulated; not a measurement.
{"formula": "Tb2Cr2C3", "space_group": "C2/m", "property": "electron–phonon coupling and superconductivity", "method": {"name": "An attempt at harmonic phonons and their coupling to the electrons by linear response in r²SCAN, without spin–orbit coupling, and then at the isotropic Eliashberg equations, with an assumed μ* of 0.13, the conventional value (arXiv:cond-mat/9604124), which we take at the phonons' root mean square energy", "program": "our DFT code", "known_error": "In our tests on 39 superconductors it gave 0.3 to 5.5 times the measured transition temperature, and typically 1.3 times, on 20 its λ was typically 1.5 times the value inferred from experiment, and a few metals that hardly superconduct, or don't, got transitions of up to 12 K, but no crystal in those tests has 4f moments."}, "notes": ["The 4f moments of Tb, which would break the pairs and could remove any transition, are left out.", "In our test, V and two compounds of Ni got three to five times their measured transitions, and other crystals that are rich in V, Cr or Ni may too.", "The remaining notes are on the crystal's structure and ground state.", "Tb is calculated as trivalent, with its 4f electrons held in the core, so their moment and levels are left out. Its PAW file is pslibrary's, regenerated with an added f projector that was set by agreement with VASP.", "r²SCAN can give a metal moments that are too large, or that the real one lacks, and can choose the wrong order."], "caution": "Some of these results are doubtful; see the notes after them.", "values": {"electron_phonon_coupling_lambda": null, "superconducting_temperature_without_4f_moments_K": null}, "structure": {"cell": {"a": 10.386, "b": 3.405, "c": 5.572, "beta": 105.56}, "sites": [["Tb", "4i", 0.3951, 0, 0.6824], ["Cr", "4i", 0.1567, 0, 0.8916], ["C", "2a", 0, 0, 0], ["C", "4i", 0.2881, 0, 0.2266]], "relaxed_in": "r²SCAN", "starting_structure": "a calculated one from the Materials Project"}, "ground_state": {"method": "r²SCAN", "program": "our DFT code", "energy_above_hull_meV_per_atom": 0, "magnetic_order_without_4f_moments": "antiferromagnetic"}, "notes_on_the_results": {"notes": ["No value is given. The ground state has moments, which a run in PBEsol didn't keep, and this calculation is of the crystal without them.", "The run's numbers follow all the same. They may be far off.", "Our DFT code relaxed the crystal again in r²SCAN, where its volume is 0.7% smaller. Linear response gave its harmonic phonons and their coupling to the electrons, on a mesh that stands for a supercell 12 Å wide. The electrons' smearing of 0.4 eV, with which the phonons were calculated, can hide a weak charge-density wave. For the sums over the Fermi surface, the phonons and their coupling were interpolated onto a much denser mesh.", "Coupling: λ = 0.60, with 0.59 states per eV per atom at r²SCAN's Fermi level. The phonons that couple have a logarithmic mean of 26.2 meV and a root mean square of 41.1 meV, so λ⟨ω²⟩ = 1021 meV². That product goes inversely as the mass of the atoms that move, so it weighs light atoms most, and compares the strength of scattering only between crystals of like masses. The highest phonon is 94.3 meV.", "Phonons under 24.0 meV give half of λ. By wavevector, the 44% of the zone that couples most strongly gives half. The three lowest of the 21 branches give 28%. By the atoms that move, Tb gives 0.22, Cr gives 0.18 and C gives 0.20.", "Transition: the isotropic Eliashberg equations give 4.0 K with an assumed repulsion of μ* = 0.13 at the phonons' root mean square energy, 6.0 K with 0.10 and 2.5 K with 0.16. McMillan's formula gives 5.0 K, and Allen and Dynes's 5.1 K.", "The anisotropic equations, which let the gap vary over the Fermi surface as it can in a clean crystal, and follow the density of states away from the Fermi level, give 5.1 K. At a quarter of that temperature, the middle 90% of the states at the Fermi level have gaps of 0.45 to 1.07 meV, a spread of 88% of their mean.", "The coupling makes the electrons 1 + λ = 1.60 times as heavy, and with that their heat capacity over the temperature is γ = 15.59 mJ/(mol K²) per formula unit. The bands alone give a plasma energy of E = 2.7 eV and a Fermi speed of v = 0.25 × 10⁶ m/s, in the mean over directions. Without defects, the London penetration depth is then ħc√(1 + λ)/E = 92 nm. Mitrović's fit gives a superconducting gap of Δ = 0.618 meV for the isotropic transition, and so a coherence length of ħv/(πΔ(1 + λ)) = 53.6 nm.", "With an eighth of the points on the mesh for the Fermi surface, λ comes out within 1%, and the transition within 0.1 K. The full mesh's density of states is within 3% of the converged one. The phonons' own mesh wasn't refined. At q = (0, 0, 0.5), q = (0.5, 0.5, 0) and q = (1, 0, −0.5) in the reciprocal axes of the cell that is given, where a distortion would double the primitive cell, the phonons are merely interpolated, so an instability there could be missed."]}, "run_times": {"this_property": ["Our DFT code, r²SCAN single point (7 atoms, 108 k-points): 11 s on 4 vCPUs (Intel Xeon).", "Our DFT code, r²SCAN single point (7 atoms, 972 k-points): 9 s on 16 vCPUs (Intel Xeon).", "Our DFT code, r²SCAN relaxation (7 atoms, 432 k-points, 6 steps): 32 s on 16 vCPUs (Intel Xeon).", "Our DFT code, r²SCAN DFPT electron–phonon coupling with its ground state, Boltzmann resistivity and Eliashberg equations (7 atoms, 432 k-points, 16-point q-mesh, 8,192-point fine k- and q-mesh): 61 min on 60 vCPUs (Intel Xeon).", "Together these used 61 vCPU-hours."]}}